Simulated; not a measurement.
{"formula": "Na2Li(NH2)3", "space_group": "P4_2/m", "property": "point defect", "of": {"defect": "H vacancy", "site": ["H", "8k", 0.2432, 0.3082, 0.4263]}, "method": {"name": "r²SCAN supercell at one k-point, searched from several starting structures in PBEsol, corrected for its size, and set against HSE06's band edges", "program": "VASP 6.6.1, with our DFT code for the band edges and the permittivity, and pydefect 0.10.1 for the correction"}, "notes": ["The remaining notes are on the crystal's structure and ground state.", "The gap in r²SCAN is typically 20 to 30% too narrow, by our tests."], "caution": "Some of these results are doubtful; see the notes after them.", "structure": {"cell": {"a": 6.2, "c": 10.866}, "sites": [["Na", "2a", 0, 0, 0], ["Na", "2f", 0.5, 0.5, 0.25], ["Na", "4i", 0, 0.5, 0.1425], ["Li", "4j", 0.3578, 0.3473, 0], ["N", "4j", 0.2742, 0.6607, 0], ["N", "8k", 0.2015, 0.7236, 0.3389], ["H", "8k", 0.0557, 0.6554, 0.3586], ["H", "8k", 0.1652, 0.1627, 0.2266], ["H", "8k", 0.2432, 0.3082, 0.4263]], "relaxed_in": "r²SCAN", "starting_structure": "a calculated one from the Materials Project"}, "values": {"host_band_gap_eV": 3.99, "stable_charges": [3, 2, 1, 0, -1], "transition_levels": [{"charges": "+3/+2", "above_valence_band_eV": 0.79, "below_conduction_band_eV": 3.2}, {"charges": "+2/+1", "above_valence_band_eV": 1.66, "below_conduction_band_eV": 2.33}, {"charges": "+1/0", "above_valence_band_eV": 1.94, "below_conduction_band_eV": 2.05}, {"charges": "0/-1", "above_valence_band_eV": 2.19, "below_conduction_band_eV": 1.8}], "formation_energy_with_fermi_level_at_valence_band_top_eV": {"+3": -2.63, "+2": -1.84, "+1": -0.19, "0": 1.75, "-1": 3.94}, "formation_energy_with_fermi_level_in_mid_gap_eV": 1.75, "growth_for_these_energies": {"chemical_potentials_from_elements_at_0_K_eV": {"H": -0.52}, "in_equilibrium_with": ["solid NaH from the Materials Project", "solid Li₂NH from the Materials Project", "solid LiNH₂ from the Materials Project"]}, "opposite_growth": {"chemical_potentials_from_elements_at_0_K_eV": {"H": -0.1}, "in_equilibrium_with": ["N₂ gas at 1000 K and 1 bar", "solid NaH from the Materials Project", "solid LiNH₂ from the Materials Project"], "adds_to_formation_energy_eV": 0.42}, "unpaired_electrons": {"+3": 0, "+2": 1, "+1": 0, "0": 1, "-1": 0}, "capture_of_a_carrier": {"charge_before": -1, "captures": "hole", "zero_phonon_line_eV": 2.19, "relaxation_energy_eV": 1.3, "mean_phonon_energy_meV": 55, "huang_rhys_factor": 23.5, "classical_barrier_to_nonradiative_capture_eV": 0.15, "emission_peak_if_radiative_eV": 0.88, "emission_width_at_300_K_eV": 0.71}}, "ground_state": {"method": "r²SCAN", "program": "our DFT code", "energy_above_hull_meV_per_atom": 0, "magnetic_order": "none"}, "notes_on_the_results": {"notes": ["Charges from +3 to −1 were calculated, in a supercell of 96 atoms whose images lie 8.8 Å apart. There, at one mean-value k-point, away from Γ, VASP relaxed about 24 defect structures with PBEsol, and then, with r²SCAN, the best at each charge that the defect held. A relaxation stops, often at its first step in the second functional, once it is predicted to gain under 4 meV more in the first or 8 meV in the second, and that gain is counted. One that runs out of steps may have up to 50 meV left. The size correction (after Kumagai and Oba) uses a static permittivity of 14.7 to 16.1 by axis. Of three sites it is on the one that is lowest at a charge of −1, by 0.02 and 0.09 eV in PBEsol. Its other charges were started only there, and on another site its levels may differ.", "Aligned by the mean electrostatic potential, HSE06's valence-band top lies 0.65 eV below r²SCAN's, and its conduction-band bottom 0.21 eV above r²SCAN's, whose gap is 3.13 eV with the supercell's settings. Unless it is said below, a deep level stays put while those edges move, so its depth changes by that edge's shift.", "At a charge of −1, its nearest N (at first 1.02 Å away) moves about 0.05 Å inwards. At a charge of 0, with one unpaired electron and 88% of the atoms' spin on one N, its nearest N (at first 1.02 Å away) moves about 0.05 Å outwards. At a charge of +1, one N atom nearby moves 2.2 Å, into the empty site, and then has 2 H at 1.02 Å. At a charge of +2, with one unpaired electron and 93% of the atoms' spin on two N, one N atom nearby moves 2.7 Å, into the empty site, and then has 1 H at 1.03 Å. At a charge of +3, one N atom nearby moves 2.9 Å, into the empty site, and then has 1 H at 1.04 Å and 1 N at 1.26 Å.", "By these energies the crystal can't form from H₂ and N₂ at 1000 K and 1 bar (−0.71 eV for H and −1.03 eV for N), so the growth that needs the least of those gases is taken, whether or not it is the best.", "At a charge of −1 the defect can capture a hole from the valence-band top, which frees 2.19 eV. The atoms then move, by 2.2 amu^½ Å in mass-weighted distance, and give 1.30 eV to phonons, so the emission peaks at 0.88 eV. Of that relaxation, 0.60 eV is the correction for the cell's size, mostly for the ions' polarisation beyond it. The motion and its forces are only those within the cell. By the forces that set off that motion, the phonons' mean energy is 55 meV, and so the Huang–Rhys factor is 24. That makes the band 0.63 eV wide at half its height in the cold, and 0.71 eV at 300 K. The two states' parabolas cross 0.15 eV up, which is the classical barrier to capture without light. Any error in HSE06's gap passes into these energies. Stiff modes rule the phonons' mean energy, so the Huang–Rhys factor is a lower bound. The hole is taken from its band's edge, though by this method it first traps itself in this crystal, by 0.92 eV, which would lower the zero-phonon line by as much. In our tests in GaN, this method's emission peaks were 0.15 to 0.9 eV too low.", "At a charge of +3 at least one starting structure didn't settle, or rearranged the whole cell, and is left out.", "Where this defect's charge is +3, an atom has left its site, or a carrier lies some way off, so the defect has no clear centre. The size correction's point charge is then put at whichever of several places, among the defect's parts, makes the correction largest. One point charge describes so extended a defect only roughly, so that energy and its levels are less sure.", "With the Fermi level less than 0.92 eV above the valence-band top, or less than 0.05 eV below the conduction-band bottom, its energy is below zero, so it would form until it had pushed the Fermi level back.", "By this method, the last hole at a charge of +3 is bound hardly more deeply, if at all, than one that traps itself in the perfect crystal, which gains 0.92 eV with its self-interaction avoided. So it may belong or pass to the host, and that charge may not be stable. Only the nearest neighbours are listed, so longer bonds may be left out. HSE06 often makes so wide a gap too narrow, by a few tenths of an eV or, in the widest, by over 2 eV, so levels may lie further from one edge or both than is given, and one just inside the true gap may be missed. The edges' error also passes into the formation energies of charged states, and of those with a shallow or localised carrier.", "At positive charges the search also started with the atom that has lost its H bonded to a neighbouring one. The sites were compared without such starts, which only the reported one had. Where that left a charge with several likely forms, r²SCAN relaxed each, and chose among them. A lower form that none of the starts leads to isn't ruled out."], "on_the_method": {"known_error": "This sort of defect wasn't checked systematically, but donors' levels deeper than 0.1 eV were 0.4 eV from measured ones on average, and anion vacancies' 0.6 eV; formation energies were 0.5 eV off for Schottky and Frenkel pairs, nearly all in halides, and a like calculation of neutral oxygen vacancies was 0.8 eV off."}}, "run_times": {"this_property": ["Our DFT code, r²SCAN single point (48 atoms, 36 k-points): 14 s on 4 vCPUs (Intel Xeon).", "Our DFT code, HSE06 single point with band energies (48 atoms, 18 k-points, bands at 1 k-point): 89 s on 16 vCPUs (Intel Xeon).", "Our DFT code, r²SCAN single point with band energies (48 atoms, 75 k-points, bands at 4 k-points): 7 s on 16 vCPUs (Intel Xeon).", "Our DFT code, r²SCAN DFPT Γ-point phonons, permittivity and Born charges with their ground state (48 atoms, 36 k-points, further k-points of its own for the field's response): 76 s on 16 vCPUs (AMD EPYC).", "pydefect, finite-size charge corrections, 26 runs: 2 to 4 s each on 4 vCPUs, summing to 81 s.", "Its runs, timed or not, include those on the perfect crystal, and any on an element, but not those behind its hull of competing phases."]}}